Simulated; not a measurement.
{"material": "BiAlO₃/La₀.₅Bi₀.₅AlO₃ on BiAlO₃(001)", "family": "junctions of perovskite oxides", "design": {"substrate": "BiAlO3", "face": "001", "first": "BiAlO3", "second": "La0.5Bi0.5AlO3"}, "junction": "BiAlO₃/La₀.₅Bi₀.₅AlO₃ on BiAlO₃(001)", "structure": "perovskite", "substrate": "BiAlO₃", "face": "(001)", "method": {"program": "dft", "version": "0.2.0 for most permittivities and relaxations of superlattices", "settings": "PAW at 520 eV. Each layer is relaxed in r²SCAN as a strained bulk crystal. Its band edges are those of a dielectric-dependent hybrid, which is PBE0 with its share of exact exchange set once to the inverse of the layer's electronic permittivity in r²SCAN. r²SCAN adds the shifts from a finer k-mesh and from spin–orbit coupling. The potentials at the atoms of an r²SCAN superlattice line up the two layers, whose middles are held while the interfaces relax, and the barriers are the mean of its two interfaces'."}, "check_against_measurements": {"summary": "The barrier for holes was compared with five measured junctions (Schafranek et al., 2011; Treske et al., 2015; Baniecki et al., 2017; Kim et al., 2019; Hoffmann et al., 2026), which are too few for a verdict. Two of the five are photoemission values that their authors think 0.3 and 0.4 eV too small, and two more junctions were left out since laboratories disagree. Its mean error was 0.58 eV in a value, more than the measured values' mean size of 0.34 eV, and 0.43 eV in a change between two junctions, which beats predicting no change (0.73 eV) only through one of the five. Two barriers calculated as 1.1 eV were measured as 0.16 and 0.30 eV, and one calculated as −0.54 eV as 0.15 eV. HSE06, which hadn't been chosen beforehand, did better on the same five, with 0.37 eV in a value and 0.16 eV in a change. The barrier for electrons did worse than predicting no change, with a mean error of 1.2 eV on six junctions, whose values were derived from valence offsets and gaps, or from tunnelling fits that their authors call underestimates (Kim et al., 2017 and 2019; Cho et al., 2021). Alloys and the gaps are unchecked.", "properties": {"barrier for holes": {"bar": "missed, with too few cases, an error in a change of 0.43 eV, against a bar of 0.35 and 0.73 for predicting no change, and an error in a value of 0.58 eV, against a bar of 0.17", "least_change_taken_as_resolved": "0.75 eV"}}, "failed": {"barrier for electrons": "an error in a change of 0.83 eV, against a bar of 0.13 and 0.27 for predicting no change"}}, "warnings": "An alloy is one small ordered cell, the interfaces are undoped, and the atoms don't vibrate. Whether a layer could be grown, or would relax its strain, separate or take another structure, is untested. Each bulk layer keeps a centre of inversion, so a ferroelectric is calculated unpolarised. The superlattice's free planes can polarise. In five junctions with a titanate, barring their moves in the plane changed the r²SCAN line-up by up to 0.05 eV. Relaxed in the DFT code's r²SCAN, eleven alloys' lattice constants lay from 0.1% below to 0.8% above the interpolated ones, so an alloy's strains can be out by that much. Two B cations in equal amounts are in rock-salt order, whose gap may be far from a random alloy's. The layers share an AO plane at one interface and a BO₂ plane at the other, and the barriers are the mean of the two. Those planes leave no charge even where the cations' valences differ, so any electron gas is left out.", "definitions": "The barrier for electrons is the second layer's conduction edge less the first's, and that for holes is the first's valence edge less the second's. Of the four methods, the last is the result, and the only one that the check against measurements speaks of. The substrate only sets the lattice in the plane. Strain is positive under tension, against a lattice that in an alloy is interpolated linearly between calculated ones.", "barriers_from_the_first_layer_into_the_second_eV": {"r²SCAN": {"electrons": 0.861, "holes": 0.412}, "HSE06": {"electrons": 0.988, "holes": 0.433}, "dielectric-dependent hybrid": {"electrons": 1.042, "holes": 0.579}, "that hybrid with spin–orbit coupling": {"electrons": 0.637, "holes": 0.55}}, "calculated_alignment": "straddling (type I)", "layers": [{"material": "BiAlO₃", "is_an_ordered_model_of_an_alloy": false, "strains_along_the_cell_vectors_in_the_plane_percent": [0.0, 0.0], "principal_strains_in_the_plane_percent": [0.0, 0.0], "strain_along_the_growth_percent": -0.19, "mean_bonds_A": {"Al–O": 1.921}, "mean_B_O_B_angles_degrees": {"in the plane": 159.6, "across the plane": 159.1}, "electronic_permittivity_r2scan": 6.09, "share_of_exact_exchange": 0.164, "orbitals_of_the_edges_r2scan": {"valence": {"O 2s": 0.009, "O 2p": 0.839, "Bi 6s": 0.131, "Bi 6p": 0.014}, "conduction": {"O 2s": 0.128, "O 2p": 0.141, "Al 3s": 0.007, "Bi 6p": 0.723}}, "gap_eV": {"r²SCAN": 2.832, "HSE06": 3.427, "dielectric-dependent hybrid": 3.518, "that hybrid with spin–orbit coupling": 2.973}, "structure_before_relaxing_A": {"symbols": ["O", "O", "O", "O", "O", "O", "O", "O", "O", "O", "O", "O", "Al", "Al", "Al", "Al", "Bi", "Bi", "Bi", "Bi"], "cell": [[5.35, 0.0, 0.0], [0.0, 5.35, 0.0], [0.0, 0.0, 7.565]], "positions": [[1.20375, 1.47125, -0.189151], [3.87875, 1.20375, 0.189151], [1.47125, 4.14625, -0.189151], [4.14625, 3.87875, 0.189151], [0.267463, 0.0, 1.89125], [2.407537, 2.675, 1.89125], [1.20375, 1.47125, 3.971651], [3.87875, 1.20375, 3.593349], [1.47125, 4.14625, 3.971651], [4.14625, 3.87875, 3.593349], [-0.267463, 0.0, 5.67375], [2.942463, 2.675, 5.67375], [0.0, 0.0, 0.0], [2.675, 2.675, 0.0], [0.0, 0.0, 3.7825], [2.675, 2.675, 3.7825], [2.675, 0.0, 1.89125], [0.0, 2.675, 1.89125], [2.675, 0.0, 5.67375], [0.0, 2.675, 5.67375]]}, "structure_after_relaxing_A": {"symbols": ["O", "O", "O", "O", "O", "O", "O", "O", "O", "O", "O", "O", "Al", "Al", "Al", "Al", "Bi", "Bi", "Bi", "Bi"], "cell": [[5.35, 0.0, 0.0], [0.0, 5.35, 0.0], [0.0, 0.0, 7.550811]], "positions": [[1.175559, 1.497619, 7.298519], [3.850559, 1.177381, 0.252291], [1.499441, 4.172619, 7.298519], [4.174441, 3.852381, 0.252291], [0.338958, 0.077203, 1.887703], [2.336042, 2.752203, 1.887703], [1.175559, 1.497619, 4.027697], [3.850559, 1.177381, 3.523114], [1.499441, 4.172619, 4.027697], [4.174441, 3.852381, 3.523114], [5.011042, -0.077203, 5.663108], [3.013958, 2.597797, 5.663108], [0.0, 0.0, 0.0], [2.675, 2.675, 0.0], [0.0, 0.0, 3.775405], [2.675, 2.675, 3.775405], [2.707446, -0.194216, 1.887703], [-0.032446, 2.480784, 1.887703], [2.642554, 0.194216, 5.663108], [0.032446, 2.869216, 5.663108]]}}, {"material": "La₀.₅Bi₀.₅AlO₃", "is_an_ordered_model_of_an_alloy": true, "strains_along_the_cell_vectors_in_the_plane_percent": [-0.11, -0.11], "principal_strains_in_the_plane_percent": [-0.11, -0.11], "strain_along_the_growth_percent": 0.16, "mean_bonds_A": {"Al–O": 1.909}, "mean_B_O_B_angles_degrees": {"in the plane": 166.4, "across the plane": 163.7}, "electronic_permittivity_r2scan": 5.12, "share_of_exact_exchange": 0.195, "orbitals_of_the_edges_r2scan": {"valence": {"O 2p": 0.826, "Al 3p": 0.007, "La 5d": 0.006, "Bi 6s": 0.147, "Bi 6p": 0.008}, "conduction": {"O 2s": 0.061, "O 2p": 0.117, "Al 3s": 0.007, "Al 3p": 0.007, "La 5d": 0.082, "La 4f": 0.085, "Bi 6p": 0.637}}, "gap_eV": {"r²SCAN": 4.105, "HSE06": 4.848, "dielectric-dependent hybrid": 5.139, "that hybrid with spin–orbit coupling": 4.16}, "structure_before_relaxing_A": {"symbols": ["O", "O", "O", "O", "O", "O", "O", "O", "O", "O", "O", "O", "Al", "Al", "Al", "Al", "La", "Bi", "La", "Bi"], "cell": [[5.35, 0.0, 0.0], [0.0, 5.35, 0.0], [0.0, 0.0, 7.580096]], "positions": [[1.20375, 1.47125, -0.189491], [3.87875, 1.20375, 0.189491], [1.47125, 4.14625, -0.189491], [4.14625, 3.87875, 0.189491], [0.267517, 0.0, 1.895024], [2.407483, 2.675, 1.895024], [1.20375, 1.47125, 3.979539], [3.87875, 1.20375, 3.600557], [1.47125, 4.14625, 3.979539], [4.14625, 3.87875, 3.600557], [-0.267517, 0.0, 5.685072], [2.942517, 2.675, 5.685072], [0.0, 0.0, 0.0], [2.675, 2.675, 0.0], [0.0, 0.0, 3.790048], [2.675, 2.675, 3.790048], [2.675, 0.0, 1.895024], [0.0, 2.675, 1.895024], [2.675, 0.0, 5.685072], [0.0, 2.675, 5.685072]]}, "structure_after_relaxing_A": {"symbols": ["O", "O", "O", "O", "O", "O", "O", "O", "O", "O", "O", "O", "Al", "Al", "Al", "Al", "La", "Bi", "La", "Bi"], "cell": [[5.35, 0.0, 0.0], [0.0, 5.35, 0.0], [0.0, 0.0, 7.587138]], "positions": [[1.240938, 1.434066, 7.400149], [3.912605, 1.234443, 0.167998], [1.437395, 4.115557, 7.41914], [4.109062, 3.915934, 0.18699], [0.230515, 0.117144, 1.896785], [2.390177, 2.66034, 1.896785], [1.240938, 1.434066, 3.980559], [3.912605, 1.234443, 3.625571], [1.437395, 4.115557, 3.961567], [4.109062, 3.915934, 3.60658], [5.119485, -0.117144, 5.690354], [2.959823, 2.68966, 5.690354], [0.0, 0.0, 0.0], [2.675, 2.675, 0.0], [0.0, 0.0, 3.793569], [2.675, 2.675, 3.793569], [2.706449, -0.082345, 1.896785], [0.03878, 2.467077, 1.896785], [2.643551, 0.082345, 5.690354], [-0.03878, 2.882923, 5.690354]]}}], "superlattice": {"thicknesses_A": {"BiAlO₃": 20.8, "La₀.₅Bi₀.₅AlO₃": 24.7}, "atoms_held": [1, 3, 6, 8, 11, 14, 17, 20, 23, 26, 29, 31, 34, 36, 39, 42, 45, 48, 51, 53, 56, 59, 63, 66, 70, 73, 76, 79, 82, 85, 89, 92, 95, 98, 102, 105, 108, 111, 115, 118], "structure_before_relaxing_A": {"symbols": ["O", "O", "O", "O", "O", "O", "O", "O", "O", "O", "O", "O", "O", "O", "O", "O", "O", "O", "O", "O", "O", "O", "O", "O", "O", "O", "O", "O", "O", "O", "O", "O", "O", "Al", "Al", "Al", "Al", "Al", "Al", "Al", "Al", "Al", "Al", "Al", "Bi", "Bi", "Bi", "Bi", "Bi", "Bi", "Bi", "Bi", "Bi", "Bi", "Bi", "O", "O", "O", "O", "O", "O", "O", "O", "O", "O", "O", "O", "O", "O", "O", "O", "O", "O", "O", "O", "O", "O", "O", "O", "O", "O", "O", "O", "O", "O", "O", "O", "O", "O", "O", "O", "O", "O", "O", "Al", "Al", "Al", "Al", "Al", "Al", "Al", "Al", "Al", "Al", "Al", "Al", "Al", "La", "La", "La", "Bi", "Bi", "Bi", "La", "La", "La", "La", "Bi", "Bi", "Bi"], "cell": [[5.35, 0.0, 0.0], [0.0, 5.35, 0.0], [0.0, 0.0, 45.422929]], "positions": [[1.175559, 1.497619, 45.170637], [1.175559, 1.497619, 7.298519], [1.175559, 1.497619, 14.84933], [3.850559, 1.177381, 7.803102], [3.850559, 1.177381, 15.353913], [1.499441, 4.172619, 45.170637], [1.499441, 4.172619, 7.298519], [1.499441, 4.172619, 14.84933], [4.174441, 3.852381, 7.803102], [4.174441, 3.852381, 15.353913], [0.338958, 0.077203, 1.887703], [0.338958, 0.077203, 9.438514], [0.338958, 0.077203, 16.989325], [2.336042, 2.752203, 1.887703], [2.336042, 2.752203, 9.438514], [2.336042, 2.752203, 16.989325], [1.175559, 1.497619, 4.027697], [1.175559, 1.497619, 11.578508], [1.175559, 1.497619, 19.129319], [3.850559, 1.177381, 3.523114], [3.850559, 1.177381, 11.073925], [3.850559, 1.177381, 18.624736], [1.499441, 4.172619, 4.027697], [1.499441, 4.172619, 11.578508], [1.499441, 4.172619, 19.129319], [4.174441, 3.852381, 3.523114], [4.174441, 3.852381, 11.073925], [4.174441, 3.852381, 18.624736], [5.011042, 5.272797, 5.663108], [5.011042, 5.272797, 13.213919], [3.013958, 2.597797, 5.663108], [3.013958, 2.597797, 13.213919], [3.013958, 2.597797, 20.76473], [-0.0, -0.0, 0.0], [-0.0, -0.0, 7.550811], [-0.0, -0.0, 15.101622], [2.675, 2.675, 7.550811], [2.675, 2.675, 15.101622], [-0.0, -0.0, 3.775405], [-0.0, -0.0, 11.326216], [-0.0, -0.0, 18.877027], [2.675, 2.675, 3.775405], [2.675, 2.675, 11.326216], [2.675, 2.675, 18.877027], [2.707446, 5.155784, 1.887703], [2.707446, 5.155784, 9.438514], [2.707446, 5.155784, 16.989325], [5.317554, 2.480784, 1.887703], [5.317554, 2.480784, 9.438514], [5.317554, 2.480784, 16.989325], [2.642554, 0.194216, 5.663108], [2.642554, 0.194216, 13.213919], [0.032446, 2.869216, 5.663108], [0.032446, 2.869216, 13.213919], [0.032446, 2.869216, 20.76473], [1.240938, 1.434066, 22.474525], [1.240938, 1.434066, 30.061663], [1.240938, 1.434066, 37.648801], [3.912605, 1.234443, 22.829512], [3.912605, 1.234443, 30.41665], [3.912605, 1.234443, 38.003788], [3.912605, 1.234443, 0.167998], [1.437395, 4.115557, 22.493516], [1.437395, 4.115557, 30.080654], [1.437395, 4.115557, 37.667792], [4.109062, 3.915934, 22.848504], [4.109062, 3.915934, 30.435642], [4.109062, 3.915934, 38.02278], [4.109062, 3.915934, 0.18699], [0.230515, 0.117144, 24.558299], [0.230515, 0.117144, 32.145437], [0.230515, 0.117144, 39.732575], [2.390177, 2.66034, 24.558299], [2.390177, 2.66034, 32.145437], [2.390177, 2.66034, 39.732575], [1.240938, 1.434066, 26.642073], [1.240938, 1.434066, 34.229211], [1.240938, 1.434066, 41.816349], [3.912605, 1.234443, 26.287085], [3.912605, 1.234443, 33.874223], [3.912605, 1.234443, 41.461361], [1.437395, 4.115557, 26.623081], [1.437395, 4.115557, 34.210219], [1.437395, 4.115557, 41.797357], [4.109062, 3.915934, 26.268094], [4.109062, 3.915934, 33.855232], [4.109062, 3.915934, 41.44237], [5.119485, 5.232856, 20.76473], [5.119485, 5.232856, 28.351868], [5.119485, 5.232856, 35.939006], [5.119485, 5.232856, 43.526144], [2.959823, 2.68966, 28.351868], [2.959823, 2.68966, 35.939006], [2.959823, 2.68966, 43.526144], [-0.0, -0.0, 22.661514], [-0.0, -0.0, 30.248652], [-0.0, -0.0, 37.83579], [2.675, 2.675, 22.661514], [2.675, 2.675, 30.248652], [2.675, 2.675, 37.83579], [2.675, 2.675, -0.0], [-0.0, -0.0, 26.455083], [-0.0, -0.0, 34.042221], [-0.0, -0.0, 41.629359], [2.675, 2.675, 26.455083], [2.675, 2.675, 34.042221], [2.675, 2.675, 41.629359], [2.706449, 5.267655, 24.558299], [2.706449, 5.267655, 32.145437], [2.706449, 5.267655, 39.732575], [0.03878, 2.467077, 24.558299], [0.03878, 2.467077, 32.145437], [0.03878, 2.467077, 39.732575], [2.643551, 0.082345, 20.76473], [2.643551, 0.082345, 28.351868], [2.643551, 0.082345, 35.939006], [2.643551, 0.082345, 43.526144], [5.31122, 2.882923, 28.351868], [5.31122, 2.882923, 35.939006], [5.31122, 2.882923, 43.526144]]}, "structure_after_relaxing_A": {"symbols": ["O", "O", "O", "O", "O", "O", "O", "O", "O", "O", "O", "O", "O", "O", "O", "O", "O", "O", "O", "O", "O", "O", "O", "O", "O", "O", "O", "O", "O", "O", "O", "O", "O", "Al", "Al", "Al", "Al", "Al", "Al", "Al", "Al", "Al", "Al", "Al", "Bi", "Bi", "Bi", "Bi", "Bi", "Bi", "Bi", "Bi", "Bi", "Bi", "Bi", "O", "O", "O", "O", "O", "O", "O", "O", "O", "O", "O", "O", "O", "O", "O", "O", "O", "O", "O", "O", "O", "O", "O", "O", "O", "O", "O", "O", "O", "O", "O", "O", "O", "O", "O", "O", "O", "O", "O", "Al", "Al", "Al", "Al", "Al", "Al", "Al", "Al", "Al", "Al", "Al", "Al", "Al", "La", "La", "La", "Bi", "Bi", "Bi", "La", "La", "La", "La", "Bi", "Bi", "Bi"], "cell": [[5.35, 0.0, 0.0], [0.0, 5.35, 0.0], [0.0, 0.0, 45.422929]], "positions": [[1.213435, 1.427742, 45.269712], [1.175559, 1.497619, 7.298519], [1.153572, 1.511973, 14.87647], [3.850559, 1.177381, 7.803102], [3.844301, 1.18578, 15.321847], [1.362634, 4.045936, 45.198574], [1.499441, 4.172619, 7.298519], [1.469327, 4.162101, 14.836379], [4.174441, 3.852381, 7.803102], [4.12334, 3.894076, 15.364364], [0.136618, 0.108271, 1.890121], [0.338958, 0.077203, 9.438514], [0.251433, 0.105793, 16.980739], [2.378235, 2.704867, 1.895237], [2.336042, 2.752203, 9.438514], [2.346272, 2.732474, 16.974636], [1.131027, 1.520406, 3.947481], [1.175559, 1.497619, 11.578508], [1.230023, 1.412681, 19.05831], [3.81787, 1.17087, 3.609733], [3.850559, 1.177381, 11.073925], [3.910805, 1.250392, 18.658531], [1.43704, 4.135935, 4.040515], [1.499441, 4.172619, 11.578508], [1.351866, 4.041541, 19.106806], [4.103741, 3.912112, 3.52415], [4.174441, 3.852381, 11.073925], [4.001436, 3.991211, 18.670514], [5.016883, 5.295794, 5.675866], [5.011042, 5.272797, 13.213919], [2.951616, 2.577993, 5.664131], [3.013958, 2.597797, 13.213919], [2.769231, 2.637928, 20.767065], [0.01143, -0.041416, -0.031786], [0.0, 0.0, 7.550811], [-0.000711, -0.006374, 15.093097], [2.675, 2.675, 7.550811], [2.679037, 2.679743, 15.100175], [0.0129, -0.010971, 3.795232], [0.0, 0.0, 11.326216], [-0.001913, -0.046764, 18.887007], [2.696281, 2.69351, 3.77655], [2.675, 2.675, 11.326216], [2.693573, 2.652742, 18.859136], [2.967493, 5.180762, 1.888503], [2.707446, 5.155784, 9.438514], [2.838423, 5.14427, 16.965557], [5.509592, 2.410968, 1.864438], [5.317554, 2.480784, 9.438514], [5.41872, 2.401342, 17.016466], [2.741676, 0.21619, 5.640181], [2.642554, 0.194216, 13.213919], [0.145317, 2.865747, 5.675088], [0.032446, 2.869216, 13.213919], [0.299916, 2.621616, 20.797911], [1.339816, 1.325854, 22.485688], [1.240938, 1.434066, 30.061663], [1.218441, 1.459174, 37.65798], [4.022179, 1.355581, 22.876151], [3.912605, 1.234443, 30.41665], [3.903413, 1.22487, 38.002329], [3.888933, 1.227917, 0.161987], [1.313636, 4.000065, 22.488855], [1.437395, 4.115557, 30.080654], [1.456703, 4.136978, 37.669183], [3.945949, 4.071389, 22.828887], [4.109062, 3.915934, 30.435642], [4.125722, 3.903803, 38.007984], [4.016271, 3.980483, 0.174701], [0.231534, 0.117244, 24.563377], [0.230515, 0.117144, 32.145437], [0.226215, 0.117549, 39.72573], [2.393359, 2.657765, 24.566368], [2.390177, 2.66034, 32.145437], [2.404602, 2.657825, 39.721869], [1.228835, 1.447225, 26.642182], [1.240938, 1.434066, 34.229211], [1.34644, 1.32318, 41.786657], [3.91408, 1.239191, 26.279562], [3.912605, 1.234443, 33.874223], [4.024057, 1.352876, 41.428521], [1.443792, 4.127392, 26.628712], [1.437395, 4.115557, 34.210219], [1.313331, 3.994496, 41.785916], [4.110998, 3.91645, 26.282215], [4.109062, 3.915934, 33.855232], [3.944482, 4.074315, 41.476441], [5.120672, 5.392717, 20.767695], [5.118524, 5.239305, 28.353992], [5.119485, 5.232856, 35.939006], [5.148629, 5.366724, 43.518884], [2.957938, 2.684728, 28.352464], [2.959823, 2.68966, 35.939006], [2.733068, 2.639578, 43.522609], [-0.020481, -0.034474, 22.64454], [0.0, 0.0, 30.248652], [-0.001649, -0.007954, 37.833577], [2.719637, 2.677106, 22.675128], [2.675, 2.675, 30.248652], [2.680841, 2.683935, 37.835431], [2.708039, 2.654109, 0.011128], [-0.001096, -0.005602, 26.457683], [0.0, 0.0, 34.042221], [-0.01319, -0.029711, 41.643878], [2.67111, 2.684617, 26.454033], [2.675, 2.675, 34.042221], [2.725931, 2.67276, 41.609046], [2.694885, 5.288893, 24.552246], [2.706449, 5.267655, 32.145437], [2.702336, 5.286709, 39.741855], [0.025385, 2.447222, 24.583584], [0.03878, 2.467077, 32.145437], [0.049933, 2.44282, 39.706439], [2.717469, -0.02069, 20.753975], [2.643059, 0.083975, 28.352783], [2.643551, 0.082345, 35.939006], [2.737168, -0.01043, 43.532827], [5.307929, 2.880943, 28.353091], [5.31122, 2.882923, 35.939006], [5.677235, 2.665842, 43.495014]]}}, "run_times": ["r²SCAN relaxation of a strained layer in the DFT code, 4 runs (20 atoms): 37 to 57 s each on 16 vCPUs (AMD EPYC, Intel Xeon).", "r²SCAN bands and permittivity of a strained layer in the DFT code, 2 runs (20 atoms): 58 to 104 s each on 16 vCPUs (Intel Xeon).", "r²SCAN, HSE06, dielectric-dependent hybrid and spin–orbit levels of a strained layer in the DFT code, 2 runs (20 atoms): 87 to 90 s each on 16 vCPUs (AMD EPYC, Intel Xeon).", "r²SCAN relaxation of the superlattice (120 atoms): 224 s on 16 vCPUs (AMD EPYC)."]}